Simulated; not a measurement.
{"material": "amorphous C₃₇N₂₈Si₂₄H₁₁ at 2.268 g/cm³", "family": "covalent amorphous films", "design": {"base": "C", "second": "Si", "second_percent": 24, "third": "N", "third_percent": 28, "fourth": "H", "fourth_percent": 11, "packing": 76}, "nominal_atomic_percent": {"C": 37.0, "H": 11.0, "N": 28.0, "Si": 24.0}, "method": "One cell of this glass, which learned potentials quenched from the melt and DFT then relaxed. One cell's values scatter about the glass's. Springs hindered gas molecules from forming while it was hot, and where there is Si they also hinder any O from bonding to C or H. The density is an input. So fast a quench leaves far more dangling bonds than a real film has, and the composition may really crystallise or unmix. VASP then calculated the cells in r²SCAN+rVV10 at one k-point, without spin. A cell counts as relaxed if no force is over 0.15 eV/Å. A learned potential proposes how the ions follow a strain or a field, and directions in which it slides are pinned. That can leave one cell's modulus a fifth too high. The moduli are Voigt's averages, an upper bound. Neighbours are counted within 0.4 Å of the sum of their covalent radii but not across four-membered rings, and their means are over the atoms other than hydrogen. The mean bond length averages each kind of bond's median, and leaves out bonds to hydrogen. The formation energy is from the elements' crystals and molecules, whose runs had their own cutoff and k-meshes, with no correction. The electrons' responses are plain r²SCAN's. The spectrum is of independent electrons on a finer mesh, with the empty bands raised by HSE06's shift. The index is at 633 nm, from ε∞ in a finite field, with that spectrum's dispersion. A defect's absorption can pull a cell's index below √ε∞.", "check_against_measurements": {"summary": "Against measurements on deposited films, at their measured densities, this method's mean error, and its root-mean-square error in a change, were: Young's modulus 15% high and 31% (9 cases, and 4 with no value); index 31% high and 76% (10 cases, and 7 with no value); dielectric constant κ 4% low and 23% (13 cases, and 1 with no value). Over amorphous materials of all sorts, they were 1% high and 2% for 50 bond lengths, and 1% high and 13% for 53 coordination numbers. The index did no better than predicting no change. No formation energy or thermal conductivity was compared.", "properties": {"Young's modulus": {"bar": "missed, with an error in a change of 31%, against a bar of 22% and 143% for predicting no change", "least_change_taken_as_resolved": "37%"}, "dielectric constant κ": {"bar": "missed, with an error in a change of 23%, against a bar of 15% and 40% for predicting no change", "least_change_taken_as_resolved": "27%"}, "mean bond length": {"bar": "missed, with an error in a change of 2.7% among films, against a bar of 2% and 22% for predicting no change", "least_change_taken_as_resolved": "4%"}, "mean coordination number": {"bar": "missed, with an error in a change of 13% (15% among films), against a bar of 10% and 69% for predicting no change", "least_change_taken_as_resolved": "17%"}}, "failed": {"refractive index": "an error in a change of 76%, against a bar of 3.5% and 18% for predicting no change"}}, "atoms_in_the_cell": {"C": 40, "H": 11, "N": 31, "Si": 26}, "density_g_per_cm3": 2.268, "youngs_modulus_gpa": 166.86, "mean_coordination": 3.206, "mean_bond_length_angstrom": 1.675, "formation_energy_ev_per_atom": -0.176, "pressure_gpa": -2.798, "bulk_modulus_gpa": 115.669, "shear_modulus_gpa": 66.237, "hse06_gap_between_levels_at_gamma_ev": 0.603, "failures": ["It gave no response to a field. Its gap in r²SCAN is under 0.25 eV, which is too narrow for a finite field."], "structure_from_the_learned_potential": {"cubic_cell_side_angstrom": 10.663, "positions_angstrom": {"C": [[9.495, 2.618, 8.593], [1.596, 7.346, 0.053], [7.142, 4.236, 0.133], [3.472, 7.872, 4.228], [8.056, 1.035, 6.567], [7.362, 0.56, 8.771], [4.621, 5.61, 4.001], [4.104, 2.377, 3.874], [8.215, 0.099, 7.709], [4.293, 0.938, 3.502], [6.946, 6.776, 8.385], [6.01, 0.173, 1.844], [3.778, 2.97, 1.538], [8.838, 9.577, 7.472], [6.74, 1.647, 6.81], [3.726, 2.84, 5.077], [2.684, 5.165, 0.896], [8.933, 5.157, 8.72], [3.123, 3.793, 0.481], [9.059, 8.495, 6.902], [3.97, 10.46, 4.165], [9.015, 9.339, 3.61], [4.007, 3.419, 2.823], [5.899, 7.625, 7.794], [4.553, 7.031, 4.249], [3.615, 9.314, 4.752], [3.295, 5.684, 1.999], [8.801, 3.693, 9.041], [5.801, 8.879, 7.266], [8.281, 3.348, 10.437], [3.054, 3.558, 5.9], [4.292, 1.687, 1.076], [8.078, 9.714, 2.518], [4.863, 0.836, 2.126], [7.982, 5.982, 7.991], [9.438, 5.52, 4.251], [3.956, 4.904, 3.005], [6.923, 10.349, 2.818], [8.683, 6.069, 5.035], [6.344, 1.397, 8.107]], "H": [[5.353, 5.074, 4.594], [6.579, 9.11, 10.065], [6.23, 2.271, 6.087], [6.689, 10.562, 3.859], [9.111, 8.246, 3.626], [8.612, 9.622, 4.583], [3.308, 6.759, 2.1], [6.289, 0.162, 0.794], [5.483, 7.452, 4.628], [6.627, 9.395, 6.807], [8.884, 2.472, 2.81]], "N": [[0.503, 2.873, 6.13], [7.443, 5.642, 0.343], [1.385, 5.853, 5.439], [3.523, 8.512, 8.774], [3.599, 0.54, 8.017], [0.911, 0.143, 6.853], [4.857, 6.144, 9.922], [9.742, 5.085, 1.609], [0.856, 8.741, 4.773], [5.978, 3.765, 0.042], [1.245, 1.438, 1.159], [8.974, 1.316, 5.703], [0.837, 6.752, 2.835], [3.129, 9.29, 6.111], [1.951, 5.913, 10.639], [9.838, 5.841, 9.597], [0.455, 3.659, 10.624], [0.96, 3.744, 3.473], [9.498, 7.768, 0.994], [9.645, 2.376, 2.141], [0.697, 9.503, 1.895], [4.289, 3.498, 8.584], [3.331, 5.977, 7.555], [9.417, 10.625, 0.07], [1.252, 4.684, 8.077], [0.513, 0.854, 4.015], [1.203, 7.9, 7.589], [1.381, 10.091, 9.675], [1.555, 2.107, 8.861], [7.045, 8.424, 0.001], [4.333, 1.389, 10.482]], "Si": [[1.657, 7.261, 4.267], [1.742, 2.577, 10.57], [8.639, 1.324, 9.84], [0.037, 5.218, 2.984], [1.673, 6.314, 7.103], [9.699, 3.536, 0.898], [4.086, 9.6, 7.525], [9.095, 6.201, 0.51], [0.54, 2.071, 2.758], [1.383, 4.043, 5.145], [8.481, 9.16, 0.774], [4.588, 4.407, 10.073], [0.528, 10.602, 0.517], [0.56, 7.826, 1.444], [0.031, 1.226, 5.692], [3.208, 4.275, 7.585], [6.493, 6.812, 10.178], [4.299, 7.017, 8.536], [8.619, 6.87, 6.565], [0.446, 3.039, 7.84], [0.724, 5.098, 9.756], [1.872, 8.443, 9.307], [1.399, 9.193, 6.343], [1.859, 0.525, 8.344], [4.624, 1.713, 8.851], [0.169, 9.831, 3.548]]}}, "structure_relaxed_by_dft": {"cubic_cell_side_angstrom": 10.663, "positions_angstrom": {"C": [[9.519, 2.622, 8.605], [1.582, 7.328, 0.04], [7.115, 4.259, 0.126], [3.354, 7.899, 4.143], [8.093, 1.027, 6.587], [7.334, 0.546, 8.824], [4.543, 5.652, 3.987], [3.933, 2.373, 3.811], [8.248, 0.114, 7.763], [4.24, 0.947, 3.454], [6.918, 6.782, 8.453], [6.13, 0.267, 1.884], [3.763, 2.983, 1.51], [8.847, 9.585, 7.542], [6.785, 1.646, 6.808], [3.633, 2.832, 5.027], [2.663, 5.149, 0.87], [8.849, 5.151, 8.756], [3.105, 3.782, 0.451], [9.062, 8.461, 7.034], [3.872, 10.469, 4.099], [9.042, 9.285, 3.636], [3.955, 3.447, 2.789], [5.914, 7.641, 7.835], [4.467, 7.087, 4.17], [3.546, 9.317, 4.705], [3.243, 5.683, 1.967], [8.774, 3.679, 9.03], [5.85, 8.891, 7.306], [8.251, 3.359, 10.408], [3.027, 3.585, 5.883], [4.343, 1.706, 1.093], [8.117, 9.707, 2.556], [4.984, 0.917, 2.17], [7.883, 5.935, 8.017], [9.413, 5.356, 4.255], [3.908, 4.925, 2.982], [6.993, 10.391, 2.869], [8.972, 6.021, 5.177], [6.376, 1.406, 8.116]], "H": [[5.256, 5.137, 4.628], [6.572, 9.158, 10.083], [6.287, 2.273, 6.076], [6.746, 10.588, 3.915], [9.166, 8.19, 3.628], [8.647, 9.547, 4.623], [3.222, 6.759, 2.065], [6.417, 0.25, 0.833], [5.409, 7.549, 4.488], [6.704, 9.396, 6.881], [8.853, 2.393, 2.764]], "N": [[0.491, 2.85, 6.126], [7.42, 5.66, 0.336], [1.39, 5.848, 5.437], [3.529, 8.533, 8.788], [3.635, 0.536, 8.045], [0.987, 0.134, 6.838], [4.839, 6.151, 9.93], [9.723, 5.086, 1.564], [0.834, 8.735, 4.8], [5.951, 3.784, 0.093], [1.243, 1.43, 1.148], [9.004, 1.236, 5.692], [0.761, 6.736, 2.846], [3.224, 9.223, 6.12], [1.932, 5.889, 10.597], [9.785, 5.828, 9.564], [0.425, 3.649, 10.601], [0.942, 3.729, 3.46], [9.475, 7.772, 0.978], [9.642, 2.361, 2.12], [0.698, 9.485, 1.892], [4.329, 3.504, 8.575], [3.346, 5.998, 7.545], [9.429, 10.627, 0.074], [1.23, 4.702, 8.053], [0.52, 0.838, 3.998], [1.233, 7.904, 7.589], [1.383, 10.092, 9.664], [1.564, 2.108, 8.855], [7.027, 8.46, 0.021], [4.441, 1.388, 10.506]], "Si": [[1.591, 7.238, 4.268], [1.713, 2.57, 10.56], [8.658, 1.311, 9.829], [10.653, 5.188, 2.963], [1.676, 6.306, 7.095], [9.673, 3.521, 0.877], [4.135, 9.602, 7.536], [9.067, 6.217, 0.492], [0.543, 2.064, 2.752], [1.357, 4.034, 5.14], [8.481, 9.186, 0.796], [4.565, 4.415, 10.084], [0.537, 10.587, 0.511], [0.538, 7.805, 1.443], [0.061, 1.201, 5.682], [3.303, 4.298, 7.534], [6.441, 6.856, 10.241], [4.289, 7.033, 8.543], [8.482, 6.891, 6.595], [0.463, 3.045, 7.834], [0.7, 5.094, 9.728], [1.87, 8.439, 9.299], [1.459, 9.179, 6.337], [1.884, 0.528, 8.341], [4.659, 1.718, 8.865], [0.179, 9.813, 3.554]]}}, "run_times": ["melt and quenches on learned NEPs in LAMMPS, and an anneal on PET-MAD-S 1.6, 6 runs (106 to 108 atoms): 4,382 to 4,613 s each on 4 vCPUs (AMD EPYC).", "r²SCAN+rVV10 relaxation in VASP, 6 runs (106 to 108 atoms): 289 to 1,333 s each on 16 vCPUs (AMD EPYC, Intel Xeon).", "r²SCAN response to a field in VASP, 2 runs (108 atoms): 1,064 to 1,365 s each on 16 vCPUs (Intel Xeon).", "r²SCAN response to a field in VASP (again, by damped steps, as the Born charges had missed their sum rule) (108 atoms): 3,178 s on 16 vCPUs (Intel Xeon).", "r²SCAN+rVV10 force constants in VASP, 2 runs (108 atoms): 407 to 552 s each on 16 vCPUs (Intel Xeon).", "r²SCAN+rVV10 elastic constants in VASP, 6 runs (106 to 108 atoms): 615 to 847 s each on 16 vCPUs (AMD EPYC, Intel Xeon).", "HSE06 levels in VASP, 4 runs (108 atoms): 68 to 674 s each on 16 vCPUs (AMD EPYC, Intel Xeon).", "r²SCAN optical spectrum in VASP, 4 runs (108 atoms): 445 to 608 s each on 16 vCPUs (AMD EPYC, Intel Xeon).", "r²SCAN response to a field in VASP, with no result, 2 runs: 58 to 65 s each on 16 vCPUs (AMD EPYC, Intel Xeon)."]}